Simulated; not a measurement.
{"formula": "Tl2CuHgCl5", "space_group": "Cmc2_1", "property": "Bader charges", "method": {"name": "r²SCAN+rVV10, with Bader's analysis of the density", "program": "our DFT code", "known_error": "In our tests on over 100 crystals, our DFT code's and VASP's mean charges of an element differed by 0.01 e in the median, and by about 0.3 e at most, in perchlorates, where our DFT code's match a calculation with all the electrons."}, "notes": ["Sites are numbered by element in the order of the structure's list, and are given only where an element's atoms differ by 0.05 e or more.", "A Bader charge is not an oxidation state: in a salt it's usually smaller, and in an alloy it also counts how the atoms share the space.", "Our own script averages the atoms' charges, and gives any maximum of the density on a bond between two like atoms of a non-metal or metalloid to those atoms.", "The values leave out spin–orbit coupling.", "The remaining notes are on the crystal's structure and ground state.", "r²SCAN binds monovalent Cu in halides too weakly against divalent Cu and the metal, by 0.3 to 0.5 eV for each Cu atom in our tests against measurement. So it makes the real CuCl, CuBr and CuI unstable, and halides with less Cu too stable.", "r²SCAN+rVV10 puts Cu's and Ag's filled d levels too high, so such a compound's gap is typically 1 to 2 eV too narrow, and can close."], "caution": "The crystal's structure or ground state is in some doubt; see the notes after the results.", "structure": {"cell": {"a": 4.019, "b": 17.689, "c": 13.031}, "sites": [["Tl", "4a", 0, 0.112, 0], ["Tl", "4a", 0, 0.1326, 0.3689], ["Cu", "4a", 0, 0.4576, 0.2665], ["Hg", "4a", 0, 0.2026, 0.6722], ["Cl", "4a", 0, 0.0485, 0.678], ["Cl", "4a", 0, 0.2957, 0.0353], ["Cl", "4a", 0, 0.3162, 0.3145], ["Cl", "4a", 0, 0.3495, 0.6822], ["Cl", "4a", 0, 0.4916, 0.9238]], "relaxed_in": "r²SCAN+rVV10", "starting_structure": "a calculated one from the Alexandria database"}, "values": {"mean_charges_e": {"Tl": 0.75, "Cu": 0.65, "Hg": 0.93, "Cl": -0.61}, "charges_of_unlike_sites_e": {"Cl1": -0.6, "Cl2": -0.58, "Cl3": -0.61, "Cl4": -0.62, "Cl5": -0.67}, "mean_basin_volumes_Å3": {"Tl": 29.0, "Cu": 14.7, "Hg": 20.1, "Cl": 27.8}}, "ground_state": {"method": "r²SCAN+rVV10", "program": "our DFT code", "energy_above_hull_meV_per_atom": 24, "magnetic_order": "none"}, "notes_on_the_results": {"notes": ["The remaining notes are on the crystal's structure and ground state.", "The crystal's relaxation moved far from the starting structure."]}, "run_times": {"this_property": ["Our DFT code, r²SCAN+rVV10 single point with Bader charges (18 atoms, 120 k-points): 30 s on 16 vCPUs (Intel Xeon)."]}}